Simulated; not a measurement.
{"formula": "PtVO4", "space_group": "I4_1md", "property": "piezoelectric response", "method": {"name": "r²SCAN, from the Berry phases and stresses of strained cells, the Born charges and the vibrations at Γ, at 0 K, with those charges from Berry phases, and with the electronic permittivity in HSE06, in its magnetic order and averaged over that order's domains", "program": "dft", "known_error": "In our tests of r²SCAN on three crystals like wurtzite, d₃₃ was 2 to 20% from the measured one, and a soft crystal's coefficients, or those whose electrons' and atoms' parts largely cancel, can be much further off; none of those tests was on a magnet."}, "notes": ["Perturbation theory here doesn't take r²SCAN with spin, so the electronic permittivity, on which k² and g rest in part, is HSE06's. In our tests HSE06's electronic permittivity was 5% below the measured one in MnO, and 7 to 25% below PBEsol+U's in four oxides.", "The coefficients are the independent ones of one structural domain, in Voigt's notation, with x along a and y in the plane of a and b. e is for a held strain, and d for a free crystal. Both change sign in the inverted crystal.", "The values leave out spin–orbit coupling.", "The remaining notes are on the crystal's structure and ground state.", "r²SCAN can choose the wrong magnetic order, or give one to a crystal that really has none."], "caution": "The crystal's structure or ground state is in some doubt; see the notes after the results.", "structure": {"cell": {"a": 6.37, "c": 6.118}, "sites": [["Pt", "4a", 0, 0, 0], ["V", "4a", 0, 0, 0.4966], ["O", "8b", 0, 0.3026, 0.5043], ["O", "8b", 0, 0.3102, 0.9894]], "relaxed_in": "r²SCAN", "starting_structure": "a calculated one from the Open Quantum Materials Database"}, "values": {"largest_longitudinal_e_C_per_m2": 0.58, "largest_longitudinal_d_pC_per_N": 2.2, "largest_shear_d_pC_per_N": 2.6, "size_of_hydrostatic_d_pC_per_N": 0.6, "largest_longitudinal_g_mV_m_per_N": 14.6, "largest_thickness_coupling_k2_percent": 0.4, "largest_shear_thickness_coupling_k2_percent": 0.4, "largest_clamped_film_e31f_C_per_m2": 0.55, "largest_harvesting_figure_GPa": 2.0, "e_C_per_m2": {"e15": 0.11, "e31": -0.32, "e33": 0.58}, "d_pC_per_N": {"d15": 0.9, "d31": -1.4, "d33": 2.2}, "elastic_constants_GPa": {"C11": 498, "C12": 46.1, "C13": 201, "C33": 512, "C44": 119, "C66": 34.5}}, "ground_state": {"method": "r²SCAN", "program": "dft", "energy_above_hull_meV_per_atom": 37, "magnetic_order": "antiferromagnetic"}, "notes_on_the_results": {"notes": ["The longitudinal e is largest in size along c, at +0.58 C/m². Of that, +0.12 comes from the electrons with the atoms held, and +0.46 from the atoms' shifts, to which the vibration at 611 cm⁻¹ (87% O and 10% Pt, by kinetic energy) gives +0.36.", "A plate's most nearly longitudinal thickness vibration has a coupling k² of up to 0.4%, with the plate's normal along c. Along it, the static permittivity with the cell held is 17.1, and the stiffness against stretching is 512 GPa. A shear thickness vibration's k² is up to 0.4%, with the normal along (x, y, z) = (0.44, 0.44, 0.78). Its motion is along (x, y, z) = (0.61, 0.61, −0.51), with an e of 0.29 C/m² in size and a stiffness at zero field of 98.8 GPa. The static permittivity along that normal is 22.0.", "In a film that its substrate holds in the plane, the transverse coefficient e₃₁,f, which is the charge on its faces for a stretch in the plane, is up to 0.55 C/m² in size, with the film's normal along (x, y, z) = (0.23, 0.00, 0.97). With that normal, e₃₁,f is −0.55 C/m² for a stretch along (x, y, z) = (0.00, 1.00, 0.00), against −0.47 for one across that. Of the −0.55, −0.06 comes from the electrons with the atoms held, and −0.49 from the atoms' shifts, to which the vibration at 418 cm⁻¹ (94% O, by kinetic energy) gives −0.33. The harvesting figure e₃₁,f²/ε is up to 2.0 GPa, with the normal along c, where the film's relative permittivity is 17.1.", "In size, the largest longitudinal d is 2.2 pC/N, along c. The largest voltage coefficient g of a plate with electrodes on its faces, which is d over the free crystal's permittivity, both along its normal, is 14.6 mV m/N, along c. The largest shear coefficient of any cut is 2.6 pC/N in size, with the field along any direction 39° from c, and the shear in a plane that contains the field. The hydrostatic coefficient, which is the polarisation that an equal pressure on all sides gives, is 0.6 pC/N in size. For a field along the polar axis, in whichever sense gives the larger result, the least of the three principal strain coefficients is −1.5 pC/N.", "For comparison, the crystal was relaxed again and calculated wholly in PBEsol, with a U of 2.4 eV on V. Its volume there is 0.5% smaller. Its gap on the k-mesh is then 0.69 eV. That gives a largest longitudinal e of 0.47 C/m² and d of 1.9 pC/N. That relaxation, and any run in PBEsol with phonons or Berry phases, count in this record's times, but not in its values.", "The remaining notes are on the crystal's structure and ground state.", "Without a U, the gap in r²SCAN of a compound with moments on an open d shell can be several times too narrow."]}, "run_times": {"this_property": ["r²SCAN finite-difference Γ-point phonons with their ground state (24 atoms, 144 k-points, spin-polarised): 19 min on 16 vCPUs (AMD EPYC).", "r²SCAN single point with Berry-phase polarisation, 54 runs (24 atoms, spin-polarised): from 31 s to 93 s (both of those: 245 k-points) on 16 vCPUs (AMD EPYC), summing to 58 min.", "HSE06 single point (24 atoms, 32 k-points, spin-polarised): 70 s on 16 vCPUs (AMD EPYC).", "HSE06 DFPT permittivity and Born charges with their ground state (24 atoms, 32 k-points, further k-points of its own for the field's response, spin-polarised): 12 min on 32 vCPUs (AMD EPYC).", "PBEsol+U single point, 4 runs (24 atoms, spin-polarised): from 15 s (30 k-points, light settings) to 20 s (48 k-points) on 4 vCPUs (AMD EPYC), summing to 69 s.", "PBEsol+U single point, 2 runs (24 atoms, spin-polarised): 26 s (144 k-points) and 33 s (240 k-points) on 16 vCPUs (AMD EPYC).", "PBEsol+U search for the lowest filling of the orbitals, 2 runs (24 atoms, 16 k-points, spin-polarised, light settings): 16 to 26 s each on 4 vCPUs (AMD EPYC).", "PBEsol+U relaxation (24 atoms, 96 k-points, spin-polarised, 6 steps): 29 s on 16 vCPUs (AMD EPYC).", "PBEsol+U single point with band energies, 3 runs (24 atoms, 144 k-points, spin-polarised): from 26 s (bands at 15 k-points) to 58 s (bands at 146 k-points) on 16 vCPUs (AMD EPYC), summing to 1.9 min.", "PBEsol+U DFPT Γ-point phonons, permittivity and Born charges with their ground state (24 atoms, 96 k-points, further k-points of its own for the field's response, spin-polarised): 7.5 min on 16 vCPUs (AMD EPYC).", "PBEsol+U single point with Berry-phase polarisation, 9 runs (24 atoms, 405 k-points, spin-polarised): 63 s to 2.2 min each on 16 vCPUs (AMD EPYC), summing to 14 min.", "Together these used 34 vCPU-hours."]}}